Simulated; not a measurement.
{"formula": "CrPSe2S2", "space_group": "C2/m", "property": "refractive index and optical absorption", "method": {"name": "r²SCAN+rVV10 by independent particles, moved to HSE06's gap, without excitons, local fields, phonons or spin–orbit coupling", "program": "dft", "known_error": "We have no test on magnets, and in our tests on 54 other crystals with direct gaps over 1.2 eV, it missed the refractive index measured below the gap by 3% on average."}, "notes": ["In a magnet one shift for all transitions is crude, and those within an ion's own shell, which colour many such crystals, are missing. Local fields would lower the index and the absorption most for light polarised perpendicular to its layers. In our tests on four layered semiconductors, that index less the one within the layers was 0.2 to 0.6 too high, so a large birefringence may be half the real one, and a small one many times too small or of the wrong sign.", "HSE06 can open a false gap in a magnetic chalcogenide, pnictide or intermetallic compound of V, Cr, Fe, Co or Ni that is really a metal, or make a real gap far too wide: in one of our tests three times the measured one.", "The onsets share the error of HSE06's gap. In our tests on 44 magnetic insulators of 3d metals, HSE06 missed the measured gap, mostly an edge of absorption, by 0.7 eV on average, and was usually too wide.", "The remaining notes are on the crystal's structure and ground state.", "Without a U, the gap in r²SCAN+rVV10 of a compound with moments on an open d shell can be several times too narrow.", "r²SCAN+rVV10 can choose the wrong magnetic order, or give one to a crystal that really has none."], "caution": "Some of these results are doubtful; see the notes after them.", "structure": {"cell": {"a": 11.299, "b": 7.524, "c": 6.19, "beta": 91.71}, "sites": [["Cr", "4g", 0, 0.2436, 0], ["P", "4i", 0.2017, 0, 0.8396], ["Se", "4i", 0.1282, 0, 0.172], ["Se", "4i", 0.3985, 0, 0.7896], ["S", "8j", 0.1352, 0.2276, 0.7098]], "relaxed_in": "r²SCAN+rVV10", "starting_structure": "a calculated one from the Open Quantum Materials Database"}, "values": {"refractive_index_at_long_wavelengths": 2.72, "electronic_permittivity": 7.39, "refractive_index_at_589_nm": 3.05, "refractive_index_at_589_nm_by_polarisation": {"along c": 2.67, "along b": 3.16, "along a": 3.29}, "birefringence_at_long_wavelengths": 0.42, "birefringence_at_589_nm": 0.62, "abbe_number": null, "onset_of_direct_absorption_at_1_per_μm_eV": 2.47, "onset_above_band_gap_eV": 0.52, "onset_of_direct_absorption_at_10_per_μm_eV": 2.62, "direct_absorption_at_589_nm_per_μm": 0.18, "efficiency_of_an_ideal_solar_cell_0.5_μm_thick_by_direct_absorption_percent": 13.2}, "ground_state": {"method": "r²SCAN+rVV10", "program": "dft", "energy_above_hull_meV_per_atom": 0, "magnetic_order": "antiferromagnetic"}, "notes_on_the_results": {"notes": ["Every transition is moved up by 0.80 eV, which makes the least direct gap 1.96 eV, as in HSE06. That is also its band gap, to within 0.02 eV.", "The transition across r²SCAN+rVV10's least direct gap is forbidden or nearly so: its Kane energy 2|p|²/m is under 0.01 eV. The first transition at that point whose mean Kane energy is 1 eV or more lies 0.74 eV higher.", "Direct absorption that is under 1 per μm, but can still matter in a thick piece, begins at the least direct gap of 1.96 eV.", "Some polarisation reaches 1 per μm at 2.46 eV, and at 2.57 eV all of them do, a spread of 0.11 eV. The first polarisation lies at 15° from a and the last at 16° from c, 87° apart.", "Up to 9 eV, the mean ε₂, smoothed, has peaks of 6.6 at 3.3 eV and 8.9 at 5.0 eV.", "Light of 589 nm lies above the direct gap, so the index there is the real part of a complex one, which we haven't tested and which can change fast with the wavelength. The mean index rises by 0.5833 from 656 to 486 nm, for an Abbe number of 3.5, which doesn't count, since the crystal absorbs at or near those wavelengths.", "Sunlight (AM1.5G) offers 15.7 mA/cm² above the band gap of 1.95 eV, of which a film 500 nm thick on a mirror, with no reflection at its front, absorbs 8.8. With only the radiative loss of a perfect absorber with that gap, a film's efficiency would be 13.2%."]}, "run_times": {"this_property": ["HSE06 single point with band energies (24 atoms, 18 k-points, bands at 4 k-points, spin-polarised): 68 s on 16 vCPUs (AMD EPYC).", "r²SCAN+rVV10 single point with independent-particle optics, 2 runs (24 atoms, 80 k-points, spin-polarised): 57 s (1 k-point for the optics, 55 empty bands) and 33 min (119 empty bands) on 16 vCPUs (AMD EPYC).", "Together these used 9.3 vCPU-hours."]}}